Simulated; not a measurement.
{"property": "XPS core-level shifts at a defect", "host": "bixbyite In₂O₃", "formula": "In2O3", "space_group": "Ia-3", "defect": "Si on a site of In next to an interstitial O", "symbol": "Si_In–O_i(+1)", "charge": 1, "series": ["Core-level shifts of Si in bixbyite In₂O₃", "Core-level shifts of the host's atoms around a guest on a site of In next to an interstitial O in bixbyite In₂O₃"], "method": "Every value is calculated by DFT, and not measured, in the plane-wave PAW program VASP 6.6.1. The cell has 160 sites, on a lattice from r²SCAN in our DFT code, with one mean-value k-point, a cutoff of 410 eV and the PAW files In_d, O and Si_GW. The start is the lowest state of this charge in an earlier search of many sites, shapes and spins, in r²SCAN and HSE06. Its relaxation is in the meta-GGA r²SCAN, as a closed shell. That state's bonds, charges and core levels are used to choose at most three atoms, within 5.5 Å of the defect. On that structure, r²SCAN, the screened hybrid HSE06 and the GGA PBEsol give each one's binding energy as the difference of two total energies (ΔSCF), without and with a whole core hole. Its electron leaves the cell, the valence electrons relax, and the atoms and the other core electrons are held. The hole has no spin, and there is no spin–orbit coupling. Such an energy holds a constant of the PAW file, so only its shift is given, from a reference in the same supercell. Our own code aligns each cell with the perfect one by its far atoms' core levels, and takes out the potential of a charged defect's images, as Kumagai and Oba's point charges (Phys. Rev. B 89, 195205) in the crystal's calculated static permittivity. Bader charges are from critic2, with the smooth valence density summed in the whole density's basins, so they can differ from all-electron ones. The warm-ups start from neutral atoms' density, which in a charged cell draws a harmless warning from VASP's mixer (BRMIX).", "definitions": "A positive shift is to a higher binding energy. It's that between two peaks of one sample, with one Fermi level, in the limit of few defects. A defect that moves the Fermi level also moves all the peaks together, which isn't counted. A charged defect's own potential is counted, with no screening by free carriers or by a nearby defect of the other sign. The initial-state part is from the Kohn–Sham core level in the ground state, and the screening part is the rest, which is negative where the electrons screen the hole better than at the reference. The final state is the one that an SCF with a closed shell reached, and there are no satellites, widths or intensities. Few atoms lie beside a dilute defect, so a shift doesn't show that its peak could be seen. A small v is a vacancy.", "lab_check": "This method missed its lab check, whose mark was a mean miss of 25%. On 36 shifts of a host's atom with one or two known bonds changed, r²SCAN's mean miss was 0.63 eV, or 56% of the measured shifts' mean size (59% in HSE06 and 52% in PBEsol). Of the 34 that were measured at 0.3 eV or more, it gave 33 the right sign and 1 almost no shift, but it gave the smaller shift of Si–H in silicon the wrong sign. All are lines of O, C, Si, Ge or As, so no metal's line was checked, and none was measured at a lone defect in a bulk crystal. They are of the same bond at a surface, at an interface or in a film, where its strain, screening and charge differ. Our shift was too large in 13 of the 14 where our defect was charged (mostly O–H), and too small in 15 of the 22 where it was neutral. On 6 shifts between two forms of a guest, mostly in heavily doped or implanted samples, r²SCAN's mean miss was 2.55 eV (89%), with every sign right. Most of that miss is from two shifts in SiO₂ between forms of opposite charge, which it made about 2.5 times too large.", "known_error": "In our tests in r²SCAN, a cell about twice as large moved 35 shifts at 16 charged defects by a mean 0.02 eV (1.5% of their mean size) and at most 0.08, and 12 shifts at 6 neutral ones by a mean 0.04 eV (6%) and at most 0.15, at a deep defect in silicon. A cutoff of 600 eV with harder PAW files for the light elements moved 20 shifts by a mean 0.01 eV (0.7%). Like atoms' core levels in the perfect cells differ by up to 0.04 eV, and mostly by under 0.01, so a shift of under 0.1 eV means little. Searching 61 defects again, with three times the random moves, found a lower state at 7 of their 183 stable charges (4%).", "notes": ["In our tests on a few gas molecules, the frozen core of this PAW file for Si made Si 2p shifts about 10% larger than all-electron ΔSCF's in PySCF with bonds to F or Cl, and about 20% with bonds to O."], "lines": [{"line": "Si 2p", "atom": "Si2", "which": "the defect's own Si", "neighbours_in_r²SCAN": "5 O at 1.70 to 1.93 Å", "Bader_charge_in_r²SCAN_e": 3.17, "against": "the line of Si_In(+1) in the same crystal", "shift_eV": {"r²SCAN": -0.13, "HSE06": -0.12, "PBEsol": -0.16}, "agreement_between_methods": "The three methods agree on the sign. They span 0.04 eV, or 29% of their mean size.", "parts_in_r²SCAN_eV": {"initial_state": -0.31, "screening": 0.18}, "alignment_and_images_included_in_r²SCAN_eV": 0.04, "reference_sites_in_r²SCAN": [{"neighbours": "6 O at 1.86 Å", "Bader_charge_e": 3.18}]}, {"line": "O 1s", "atom": "O1", "which": "part of the defect itself, on no site of O's own or sharing one", "neighbours_in_r²SCAN": "1 O at 1.48 Å and 1 Si at 1.73 Å", "Bader_charge_in_r²SCAN_e": -0.83, "against": "the line of O in the perfect crystal", "shift_eV": {"r²SCAN": 2.81, "HSE06": 2.96, "PBEsol": 2.62}, "agreement_between_methods": "The three methods agree on the sign. They span 0.34 eV, or 12% of their mean size.", "parts_in_r²SCAN_eV": {"initial_state": 2.15, "screening": 0.66}, "alignment_and_images_included_in_r²SCAN_eV": 0.26, "reference_sites_in_r²SCAN": [{"neighbours": "4 In at 2.13 to 2.23 Å", "Bader_charge_e": -1.29}]}, {"line": "In 3d", "atom": "In14", "which": "the In whose bonds the defect changes most, or one of several such, which is on or near a site of its own, 3.2 Å from the nearest part of the defect", "neighbours_in_r²SCAN": "6 O at 2.11 to 2.51 Å", "Bader_charge_in_r²SCAN_e": 1.93, "against": "the line of In on the same kind of site in the perfect crystal", "shift_eV": {"r²SCAN": 0.47, "HSE06": 0.48, "PBEsol": 0.45}, "shift_from_the_mean_line_of_all_its_sites_eV": {"r²SCAN": 0.49, "HSE06": 0.5, "PBEsol": 0.46}, "agreement_between_methods": "The three methods agree on the sign. They span 0.03 eV, or 6% of their mean size.", "parts_in_r²SCAN_eV": {"initial_state": 0.49, "screening": -0.02}, "alignment_and_images_included_in_r²SCAN_eV": 0.25, "reference_sites_in_r²SCAN": [{"share": 0.25, "neighbours": "6 O at 2.18 Å", "Bader_charge_e": 1.94, "shift_from_the_mean_eV": -0.04}, {"is_this_atom's": true, "share": 0.75, "neighbours": "6 O at 2.13 to 2.23 Å", "Bader_charge_e": 1.93, "shift_from_the_mean_eV": 0.01}]}], "structure_in_r²SCAN": {"shape": "One O lies between the sites, with 1 O at 1.48 Å and 1 Si at 1.73 Å. One Si lies 0.42 Å from a 6-fold site of In, with 5 O at 1.70 to 1.93 Å. Those two atoms are 1.73 Å apart. The site of In that holds Si is of kind 2 of 2, which has 6 O at 2.13 to 2.23 Å in the perfect crystal.", "largest_force_eV_per_Å": 0.04, "nearest_and_most_shifted_atoms": {"columns": "atom, x, y and z (Å from the defect's middle), Bader charge (e), and initial-state shift (eV; In 3d, O 1s and Si 2p) from its own site in the perfect crystal, or for one of the defect's own atoms from its reference", "rows": ["O1 -0.457 0.048 -0.735 -0.83 +2.15", "Si2 0.457 -0.047 0.735 +3.17 -0.31", "O3 -1.383 1.163 -1.023 -0.71 +2.39", "O4 -0.463 -1.249 1.499 -1.47 +0.59", "O5 1.726 0.716 1.612 -1.47 +0.67", "O6 1.473 -1.122 -0.216 -1.42 +0.37", "O7 -0.669 1.256 1.614 -1.38 +0.72", "In8 -2.182 -0.156 -2.564 +1.96 +0.35", "O9 1.663 1.600 -1.084 -1.26 -0.21", "In10 0.100 2.476 -2.137 +1.94 +0.25", "O11 -3.085 -1.205 -0.934 -1.28 +0.33", "O12 -0.815 -1.706 -3.270 -1.27 +0.27", "O13 -0.717 1.086 -3.668 -1.28 +0.29", "In14 0.715 -2.607 -2.091 +1.93 +0.49", "In15 -2.125 -0.111 2.646 +1.92 +0.54", "In16 -2.132 2.498 0.495 +1.94 +0.47", "In17 0.708 2.383 2.912 +1.92 +0.62", "In18 -2.112 -2.622 0.406 +1.94 +0.55"]}, "references": {"Si_In(+1)": "One Si lies on a 6-fold site of In, with 6 O at 1.86 Å. The site of In that holds Si is of kind 1 of 2, which has 6 O at 2.18 Å in the perfect crystal."}, "primitive_cell_Å": ["5.0785 5.0785 5.0785", "5.0785 -5.0785 -5.0785", "-5.0785 5.0785 -5.0785"], "supercell_matrix": [[-1, 1, 0], [-1, -1, -2], [-1, -2, -1]], "nearest_image_Å": 14.4}, "run_times": ["r²SCAN relaxation in VASP, with core levels and a triplet's single point, 2 runs (160 to 161 atoms): 1,347 to 2,009 s each on 16 vCPUs (AMD EPYC).", "r²SCAN relaxation of the perfect cell in VASP, with core levels and Bader charges (160 atoms): 545 s on 16 vCPUs (AMD EPYC).", "r²SCAN single point in VASP, and its Bader charges in critic2, 3 runs (160 to 161 atoms): 360 to 965 s each on 16 vCPUs (AMD EPYC).", "r²SCAN single points without a core hole and with each, in VASP, from a semilocal warm-up, 4 runs (160 to 161 atoms): 712 to 3,958 s each on 16 vCPUs (AMD EPYC, Intel Xeon).", "HSE06 single point without a core hole, in VASP, from a semilocal warm-up, 3 runs (160 to 161 atoms): 1,546 to 2,853 s each on 16 vCPUs (AMD EPYC, Intel Xeon).", "HSE06 single point with a core hole, in VASP, from a semilocal warm-up, 7 runs (160 to 161 atoms): 1,408 to 2,956 s each on 16 vCPUs (AMD EPYC, Intel Xeon).", "PBEsol single points without a core hole and with each, in VASP, from a semilocal warm-up, 4 runs (160 to 161 atoms): 420 to 1,126 s each on 16 vCPUs (AMD EPYC, Intel Xeon).", "PBEsol single point without a core hole, in VASP, from a semilocal warm-up (160 atoms): 215 s on 16 vCPUs (AMD EPYC)."]}